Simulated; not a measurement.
{"conductor": "Rh (fcc)", "boundary": "Σ25 (534)[11-2] symmetric tilt boundary", "disorientation_deg": 51.7, "series": ["The resistance of grain boundaries in Rh (fcc): symmetric tilt about [11-2]", "The resistance of the Σ25 (534)[11-2] symmetric tilt boundary in cubic conductors"], "method": "Landauer transmission at zero bias between two semi-infinite perfect crystals, from plane-wave PAW DFT in our DFT code, in r²SCAN, PBEsol and LAK (the meta-GGA of Lebeda, Aschebrock and Kümmel), all on one structure. The junction's potential comes from a slab of 180 atoms, with about 15 Å or more of each crystal, k-points that span 38 Å or more, a Gaussian smearing of 0.1 eV and no search for lower electronic states. The program then solved that slab again with Fermi–Dirac occupations at 300 K, on k-points that it chose for an error of 1% in the resistance (102 inequivalent ones in r²SCAN, where the table of runs counts the first run's). Each crystal's potential comes from a bulk run of its own. The plane waves fade out smoothly around 450 eV in r²SCAN, 360 eV in PBEsol and 570 eV in LAK. The conductance per area, G, is averaged over the electrons' energies at 300 K, with the atoms at rest, and is summed over 295 inequivalent k-points in r²SCAN, which the program refined. With G₁ and G₂ the perfect crystals' ballistic conductances, the specific resistance is 1/G − (1/G₁ + 1/G₂)/2, a formula that takes the arriving electrons' directions to be randomised. 1 fΩ m² is 10⁻¹⁵ Ω m².", "structure_found_by": "The clean boundary is flat, ordered and at 0 K. 1,015 trials on interatomic potentials, ranked by the learned potential PET-MAD, proposed its forms. r²SCAN relaxed the best in a periodic bicrystal, whose boundaries are about 12 Å apart, and this is the lowest that ended soundly, or the simplest that ties with it. It was then set between two perfect crystals at r²SCAN's lattice, which were held at the offset of that bicrystal's grains, and r²SCAN relaxed the 19 Å between them again, in a slab with about 7 Å or more of each.", "tests": "On 15 ordered grain boundaries in 11 conductors, 25 Å of each crystal in the slab changed the resistance by at most 0.5%. Relaxing a region about 10 Å thicker around each of those boundaries changed its resistance by at most 2%. As a second code, SIESTA with TBtrans repeated 200 of our smaller ordered boundaries in PBEsol, on the same structures and by the same formula. Of those, 95 had a guest, and 183 were drawn at random. It gave no result on 2 more. Our DFT code's whole resistance differed from SIESTA's by a median 1.3%, and by at most 20%.", "lab_check": "This method missed its lab check. As a share of what measured polycrystals show for each boundary crossed, which is itself uncertain by up to twofold, the median resistance of clean coincidence boundaries was about 90% in Al, 20% in Cu and 20% in Ni. Against less certain measurements it was about 50% in Au and 80% in Mo. Aluminium's coherent twin resisted 9 times as much as in its one measurement, in each of two programs. Earlier studies by this method missed too, as real boundaries in bulk metals resisted more than the calculated ones.", "doubts": ["Some of these results are doubtful; see the notes after them."], "results": {"r²SCAN": {"specific_resistance_fOhm_m2": 0.384, "conductance_per_fOhm_m2": 1.206, "perfect_crystal's_ballistic_conductance_per_fOhm_m2": 2.25, "percent_of_channels_reflected": 46.3, "program's_estimate_of_the_k_sum's_error_in_the_conductance_percent": 0.8}, "PBEsol": {"specific_resistance_fOhm_m2": 0.391, "conductance_per_fOhm_m2": 1.193, "perfect_crystal's_ballistic_conductance_per_fOhm_m2": 2.23, "percent_of_channels_reflected": 46.6, "program's_estimate_of_the_k_sum's_error_in_the_conductance_percent": 0.9}, "LAK": {"specific_resistance_fOhm_m2": 0.376, "conductance_per_fOhm_m2": 1.222, "perfect_crystal's_ballistic_conductance_per_fOhm_m2": 2.26, "percent_of_channels_reflected": 46.0, "program's_estimate_of_the_k_sum's_error_in_the_conductance_percent": 0.8}}, "range_across_methods_as_percent_of_their_mean": 3.8, "resistivity_that_one_such_boundary_across_a_line_every_10_nm_would_add_uOhm_cm": {"r²SCAN": 3.84, "PBEsol": 3.91, "LAK": 3.76}, "copper_calculated_likewise": {"boundary": "Σ25 (534)[11-2] symmetric tilt boundary", "specific_resistance_fOhm_m2": {"r²SCAN": 0.223, "PBEsol": 0.222, "LAK": 0.23}, "this_boundary's_over_that": {"r²SCAN": 1.7, "PBEsol": 1.8, "LAK": 1.6}}, "the_boundary": {"about": "In r²SCAN, for the clean boundary in the periodic bicrystal. A bond joins atoms within 3.24 Å. An atom is disturbed if its neighbours lie, as a root mean square, over a tenth of the shortest bond from their places in either grain.", "lattice_constants_A": [3.801, 3.801, 3.801], "energy_J_m2": 1.33, "excess_volume_A3_per_A2": 0.25, "repeat's_area_A2": 51.1, "the_boundary's_plane_is": "a glide plane", "disturbed_atoms_per_nm2": 35.2, "net_bonds_missing_per_nm2": 15.7, "shortest_distances_A": {"bicrystal": {"Rh–Rh": 2.47}, "bulk": {"Rh–Rh": 2.69}}}, "its_electrons": {"method": "r²SCAN", "percent_reflected_at_0.15_eV_below_the_Fermi_level_at_it_and_0.15_eV_above": [46, 46, 47], "least_and_most_Bader_charge_e": {"between_the_crystals": {"Rh": [-0.03, 0.01]}, "in_the_lower_crystal": {"Rh": 0.0}}}, "structure": {"repeat_in_the_plane_A": [[4.6548, 0.0, 0.0], [1.5516, 10.9714, 0.0]], "lower_crystal": {"fills_the_heights_below_A": 3.082, "vectors_A": [[4.6548, 0.0, 0.0], [1.5516, 10.9714, 0.0], [-2.3274, -1.3166, 0.2687]], "atoms_A": [["Rh", 4.655, 8.229, 6.172]]}, "atoms_between_A": [["Rh", 3.882, 0.773, 3.214], ["Rh", 3.105, 10.422, 3.493], ["Rh", 5.437, 9.108, 3.758], ["Rh", 3.109, 7.794, 4.029], ["Rh", 5.431, 6.475, 4.299], ["Rh", 3.104, 5.161, 4.559], ["Rh", 0.779, 3.848, 4.82], ["Rh", 3.105, 2.523, 5.11], ["Rh", 0.779, 1.205, 5.363], ["Rh", 4.658, 10.855, 5.624], ["Rh", 2.338, 9.55, 5.922], ["Rh", 4.668, 8.232, 6.185], ["Rh", 2.336, 6.91, 6.444], ["Rh", 4.657, 5.598, 6.716], ["Rh", 2.328, 4.281, 6.973], ["Rh", 4.67, 2.967, 7.23], ["Rh", 2.329, 1.645, 7.507], ["Rh", 4.646, 0.327, 7.778], ["Rh", 3.882, 9.981, 8.083], ["Rh", 1.565, 8.673, 8.328], ["Rh", 3.875, 7.362, 8.584], ["Rh", 1.544, 6.039, 8.857], ["Rh", 3.873, 4.709, 9.134], ["Rh", 1.576, 3.409, 9.408], ["Rh", 3.897, 2.105, 9.606], ["Rh", 1.538, 0.761, 9.9], ["Rh", 5.455, 10.43, 10.261], ["Rh", 3.073, 9.184, 10.607], ["Rh", 5.4, 7.855, 10.696], ["Rh", 3.148, 6.434, 10.933], ["Rh", 0.718, 5.059, 11.266], ["Rh", 0.778, 2.495, 11.79], ["Rh", 3.071, 3.924, 11.835], ["Rh", 3.086, 1.292, 11.842], ["Rh", 1.534, 6.778, 12.847], ["Rh", 1.52, 9.41, 12.854], ["Rh", 3.881, 7.98, 12.9], ["Rh", 3.822, 10.545, 13.424], ["Rh", 4.7, 0.948, 13.757], ["Rh", 2.297, 2.369, 13.993], ["Rh", 4.625, 3.698, 14.083], ["Rh", 2.352, 4.944, 14.428], ["Rh", 4.642, 6.247, 14.79], ["Rh", 2.345, 7.591, 15.083], ["Rh", 4.679, 8.895, 15.282], ["Rh", 2.321, 10.195, 15.556], ["Rh", 3.096, 0.553, 15.832], ["Rh", 0.772, 1.877, 16.105], ["Rh", 3.116, 3.187, 16.361], ["Rh", 0.779, 4.495, 16.606], ["Rh", 3.095, 5.812, 16.912], ["Rh", 5.432, 7.131, 17.183], ["Rh", 3.118, 8.453, 17.46], ["Rh", 5.431, 9.767, 17.717], ["Rh", 1.553, 0.112, 17.973], ["Rh", 3.888, 1.424, 18.246], ["Rh", 1.565, 2.747, 18.504], ["Rh", 3.89, 4.064, 18.767], ["Rh", 1.554, 5.369, 19.066], ["Rh", 3.882, 6.691, 19.326], ["Rh", 1.554, 8.009, 19.58], ["Rh", 3.882, 9.334, 19.87], ["Rh", 1.553, 10.647, 20.13], ["Rh", 2.328, 0.99, 20.391], ["Rh", 4.66, 2.308, 20.66], ["Rh", 2.333, 3.622, 20.931], ["Rh", 4.656, 4.937, 21.197], ["Rh", 2.33, 6.258, 21.476]], "upper_crystal": {"fills_the_heights_above_A": 21.608, "vectors_A": [[-4.6548, 0.0, 0.0], [-1.5516, -10.9714, 0.0], [2.3274, 1.3166, 0.2687]], "atoms_A": [["Rh", 1.552, 2.743, 18.517]]}}, "notes_on_the_results": {"doubts": ["In the transmission's longer slab r²SCAN leaves a force of 0.10 eV/Å on a relaxed atom."]}, "run_times": ["r²SCAN relaxation between two leads, in our DFT code (120 atoms): 16 s on one H200.", "r²SCAN transmission in our DFT code (180 atoms): 470 s on one H200.", "PBEsol transmission in our DFT code (180 atoms): 402 s on one H200.", "LAK transmission in our DFT code (180 atoms): 919 s on one H200."]}